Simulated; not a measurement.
{"formula": "Zn2InGa2", "space_group": "I4/mmm", "property": "surface energy and work function", "of": {"face": "(0 0 1)", "terminations": ["In, with Zn at 1.22 Å beneath it as cut", "Zn, with 2 Ga at 1.73 Å beneath it as cut"]}, "method": {"name": "r²SCAN on a slab", "program": "dft", "known_error": "In our r²SCAN tests, work functions were 0.2 eV too low on average and up to 0.7 (37 faces of 16 crystals), and five elements' mean surface energies within 21% of measurement; compounds' are untested."}, "notes": ["The surface stress is rough: in our test on one face of a metal, it went from 0.8 to 1.9 N/m with the mesh and the thickness.", "The cut breaks 25.6 Zn–In (3.05 Å) and 6.4 Zn–Zn (2.45 Å) bonds per nm², for the two new faces together.", "The slab's two sides differ, so its energy and stress are their means, and any pair of numbers is in the order of the terminations.", "The slab is bare and stoichiometric. A learned potential (PET-OMat) chose its cut and starting positions, from which r²SCAN relaxed it, with its middle held. A reconstruction may have been missed, and no other thickness was tried."], "structure": {"cell": {"a": 3.952, "c": 11.831}, "sites": [["Zn", "4e", 0, 0, 0.3964], ["In", "2a", 0, 0, 0], ["Ga", "4d", 0, 0.5, 0.25]], "relaxed_in": "r²SCAN", "starting_structure": "a calculated one from the Alexandria database", "slab": {"atoms": 15, "thickness_A": 17.7, "surface_cell": {"a": 3.95, "b": 3.95, "gamma": 90.0}}}, "values": {"mean_surface_energy_J_per_m2": 0.93, "work_function_eV": [4.1, 3.69], "mean_tensile_surface_stress_averaged_over_directions_N_per_m": -0.1, "outer_atoms_move_out_from_slab_middle_A": [{"In": -0.23}, {"Zn": -0.19}]}, "ground_state": {"method": "r²SCAN", "program": "dft", "energy_above_hull_meV_per_atom": 55, "magnetic_order": "none"}, "notes_on_the_results": {"notes": ["Another cut of this face gives 0.82 J/m²."]}, "run_times": {"this_property": ["The learned potential PET-OMat, first guess at the structure, which DFT may not use (5 atoms): 9 s on 4 vCPUs (AMD EPYC).", "The learned potential PET-OMat, screening and relaxations of candidate slabs, 3 runs (at most 112 atoms): from 41 s (1 face) to 9.8 min (12 faces) on 16 vCPUs (AMD EPYC), summing to 11 min.", "r²SCAN relaxation in a fixed cell, 5 runs (cell with vacuum): from 14 s (15 atoms, 100 k-points, 5 steps) to 1.8 min (40 atoms, 30 k-points, 4 steps) on 16 vCPUs, summing to 4.0 min.", "r²SCAN single point, 6 runs: from 25 s (30 atoms, 98 k-points, cell with vacuum) to 69 s (40 atoms, 63 k-points, cell with vacuum) on 16 vCPUs, summing to 4.3 min.", "r²SCAN single point, 4 runs: from 63 s (5 atoms, 2,156 k-points) to 1.9 min (5 atoms, 2,340 k-points) on 4 vCPUs (Intel Xeon), summing to 6.6 min.", "Together these used 5.7 vCPU-hours.", "These runs were for 5 cuts of its faces together."]}}